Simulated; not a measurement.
{"formula": "RbH3Cl4", "space_group": "R-3c", "property": "relaxed structure and formation energy", "method": {"name": "r²SCAN", "program": "dft", "known_error": "On oxides and halides in our tests, it missed measured formation enthalpies by 0.07 eV per atom and volumes by 1% on average. Its competing phases and elements may have used any of our builds. Put on one zero, their energies agreed within 0.13 meV per atom in nine of ten, but about one magnetic run in fifty ended in another state."}, "notes": ["A learned potential took the relaxation's first steps, and DFT finished it. No distortion of lower symmetry was looked for, except any that an order of spins or orbitals brings, so the crystal may be unstable against one.", "The hull is built from a list of measured and predicted phases of these elements, in the same method. Most of those were relaxed by a learned potential and then loosely by DFT, which in a few left the potential's cell as it was.", "The formation energy leaves out zero-point energy, which matters with so much hydrogen.", "A label such as Cl1 counts that element's sites, in the structure's order.", "The formation energy is relative to bcc Rb, H₂ molecules and Cl₂ molecules.", "The gap of a halide in r²SCAN is typically 25 to 35% too narrow, by our tests."], "values": {"formation_energy_eV_per_atom": -1.026, "energy_above_hull_meV_per_atom": 0, "cohesive_energy_eV_per_atom": 2.64, "band_gap_eV": 6.35, "gap_is_direct": false, "least_direct_gap_eV": 6.39, "density_g_per_cm3": 2.06, "volume_Å3_per_atom": 23.16, "magnetic_order": "none", "dimensions_of_bonding": 3, "is_polar": false, "nearest_neighbours_Å": {"H–Cl": 1.34, "Rb–Cl": 3.34}, "neighbours": {"Rb": "8 Cl (2 at 3.34 and 6 at 3.43 Å) [RbCl₈ cube]", "H": "1 Cl at 1.34 Å, facing 1 Cl at 1.97 Å (Cl–H···Cl 180°)", "Cl1": "3 H at 1.97 Å (bonded to other atoms) and 2 Rb at 3.34 Å (Rb–Cl–Rb 180°)", "Cl2": "1 H at 1.34 Å and 2 Rb at 3.43 Å (Rb–Cl–Rb 125°)"}, "lowest_mixture_of_other_formulas": [{"formula": "HCl", "space_group": "Cmc2_1", "share_of_atoms": 0.5, "formation_energy_eV_per_atom": -0.585, "structure_is_from": "the Materials Project"}, {"formula": "RbHCl2", "space_group": "I4/mcm", "share_of_atoms": 0.5, "formation_energy_eV_per_atom": -1.451, "structure_is_from": "OQMD"}], "energy_above_that_mixture_meV_per_atom": -8}, "structure": {"cell": {"a": 9.808, "c": 13.341}, "sites": [["Rb", "6b", 0, 0, 0], ["H", "18e", 0.2011, 0, 0.25], ["Cl", "6a", 0, 0, 0.25], ["Cl", "18e", 0.3378, 0, 0.25]], "relaxed_in": "r²SCAN", "before_relaxation": {"source": "a calculated one, made by putting other elements into a structure from the Materials Project or the Crystallography Open Database and relaxing it with the learned potential PET-OMat", "space_group": "R-3c", "cell": {"a": 10.025, "c": 13.699}, "sites": [["Rb", "6b", 0, 0, 0], ["H", "18e", 0.1977, 0, 0.25], ["Cl", "6a", 0, 0, 0.25], ["Cl", "18e", 0.3321, 0, 0.25]]}}, "notes_on_the_results": {"notes": ["No other structure of this formula was found to lie lower.", "No moments survive from a start with parallel spins.", "The band gap is indirect, from a point near k = (0.01, 0, 0.68) to Γ. The least direct gap lies at Γ. Here k is in the reciprocal axes of the conventional cell."]}, "run_times": {"relaxation_and_ground_state": ["The learned potential PET-MAD, first guess at the structure, which DFT may not use (16 atoms): 14 s on 4 vCPUs (AMD EPYC).", "r²SCAN single point, 2 runs (16 atoms): 12 s (108 k-points) and 17 s (32 k-points, spin-polarised) on 4 vCPUs (Intel Xeon).", "r²SCAN relaxation (16 atoms, 32 k-points, 5 steps): 16 s on 4 vCPUs (Intel Xeon).", "r²SCAN single point with band energies, 2 runs (16 atoms, 32 k-points): 3 s (bands at 42 k-points) and 5 s (bands at 35 k-points) on 16 vCPUs.", "Together these used 6.1 vCPU-minutes."]}}